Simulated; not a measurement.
{"material": "Pbcn W₂C(010) on C2/m Nb₂Se(001)", "family": "joints between two conductors", "design": {"substrate": "Nb2Se", "film": "W2C", "fit": 1}, "method": "One abrupt interface between two stoichiometric slabs in vacuum, at 0 K, with the film strained to the substrate. Each crystal was relaxed beforehand in r²SCAN+rVV10 in VASP. The learned potential PET-MAD ranked its faces and endings, and with D3 chose the arrangement, and but for a ferromagnet set the film's thinning and inner displacements and each slab's far face, which DFT holds as they are. r²SCAN+rVV10 in our DFT code (PAW, 480 eV, dipole correction) relaxed up to 6 Å on each side of the interface, and the same atoms of each slab alone, for up to three pairs of endings. The values are those of the pair with the highest work of separation less what its two cuts cost in the potential.", "check_against_measurements": {"summary": "The works were compared with published values for 30 pairs. The 6 pairs of solid elements, whose values rest on estimated surface energies, were 0.27 J/m² off (root mean square), but the 24 of a metal on a carbide, nitride or boride, mostly measured as liquid drops and then raised by 28% (the median by which the solid metals' calculated surface energies exceed their liquids' measured surface tensions), were 1.3 J/m² too high on average, and their differences hardly beat predicting none (1.15 against 1.26 J/m²). The work functions of 41 faces, nearly all of elements, were 0.31 eV off, and 0.11 eV too low on average. Works between other compounds, and the distance, are unchecked. About a fifth of the library was added after this comparison: most of its magnets, ordered alloys and semimetals, every crystal of over 24 atoms, and those with Pr, Nd or a noble gas.", "properties": {"work of separation": {"bar": "missed, with an error in a change of 1.18 J/m², against a bar of 0.45 and 1.44 for predicting no change", "least_change_taken_as_resolved": "1.45 J/m²"}, "contact potential": {"bar": "missed, with an error in a change of 0.41 eV, against a bar of 0.30 and 0.82 for predicting no change", "least_change_taken_as_resolved": "0.45 eV"}}}, "known_limit": "Where a line on other endings gives only their values, their warnings weren't printed. Such an ending may have a field, charge in its bands, next to no gap or rearranged atoms, as about half of those in a test of junctions did.", "warnings": ["Nothing tests whether the two crystals would react, or whether this interface could be grown. Other faces, endings or oxygen contents can give very different values."], "substrate": {"formula": "Nb2Se", "space_group": "C2/m", "lattice_lengths_A": [13.995, 3.426, 9.312], "face": "(001)", "cells_in_the_ending": 1, "outer_planes_before_relaxing": "NbSe, Se at 0.6 Å, Nb₂ at 2.3 Å, Nb at 2.6 Å", "bare_work_function_eV": 3.65}, "film": {"formula": "W2C", "space_group": "Pbcn", "lattice_lengths_A": [4.705, 6.063, 5.194], "face": "(010)", "cells_in_the_ending": 1, "outer_planes_before_relaxing": "W₂C, W₂C at 1.6 Å", "bare_work_function_eV": 4.78}, "fit": "3 cells of W₂C(010) on 3 of Nb₂Se(001), with [101] along [1-10], in 71.9 Å² and 144 atoms; the film is strained by +2.8% and −4.6% in the plane and +1.1% along its normal", "values": {"work_of_separation_J_per_m2": 2.87, "shortest_distance_across_A": 2.13, "contact_potential_eV": 1.13}, "standard_errors": {"work_of_separation_J_per_m2": 0.06, "contact_potential_eV": 0.19, "shortest_distance_across_A": 0.01}, "definitions": {"work_of_separation_J_per_m2": "The energy to part the interface into two relaxed slabs, with the film still strained.", "shortest_distance_across_A": "The shortest distance between an atom of the substrate and one of the film.", "contact_potential_eV": "The film's work function less the substrate's, on the bare faces that join.", "standard_errors": "Rough allowances for tied endings, a field in a slab or charge in r²SCAN's bands. They aren't statistical, and leave out the method's own error."}, "search": ["the learned potential PET-MAD, with D3's dispersion, relaxed 32 placings of 2 pairs of endings, and has a work of separation of 3.15 J/m² for this one", "Nb₂Se ends, before relaxing and in one cell of its face, in NbSe, Se at 0.6 Å, Nb₂ at 2.3 Å, Nb at 2.6 Å", "W₂C ends, before relaxing and in one cell of its face, in W₂C, W₂C at 1.6 Å"], "other_endings": ["in the same DFT with W₂C ending in W₂C, W₂C at 1.5 Å, which ranks 0.18 J/m² behind: contact potential +0.75 eV and work of separation 2.74 J/m²", "another pair of endings ties with the first, in this ranking or in the potential's alone, so its values could have come first"], "bonding": "shortest distance across 2.13 Å (C–Nb, the film's atom first); contacts within 1.17 times their covalent radii and 0.7 Å of both atoms' shortest: C–Nb 2.8 per nm² at 2.13–2.23 Å, W–Se 8.3 per nm² at 2.50–2.85 Å, W–Nb 4.2 per nm² at 2.72–2.91 Å", "structure": {"cell_A": [[1.713, 6.998, 0.0], [-10.279, 0.0, 0.0], [0.0, 0.0, 43.2]], "symbols": "Nb Se Se Nb Nb Nb Nb Nb Nb Se Se Nb Nb Se Se Nb Nb Nb Nb Nb Nb Se Se Nb Nb Se Se Nb Nb Nb Nb Nb Nb Se Se Nb Nb Se Se Nb Nb Nb Nb Nb Nb Se Se Nb Nb Se Se Nb Nb Nb Nb Nb Nb Se Se Nb Nb Se Se Nb Nb Nb Nb Nb Nb Se Se Nb C W W W W C C W W W W C C W W W W C C W W W W C C W W W W C C W W W W C C W W W W C C W W W W C C W W W W C C W W W W C C W W W W C C W W W W C", "substrate_atoms": 72, "positions_from_the_learned_potential_A": [[-5.14, 3.22, 7.3], [-6.86, 1.23, 7.08], [-6.86, 5.24, 7.47], [-5.14, 0.49, 9.12], [-6.86, 2.92, 9.34], [-5.14, 5.22, 9.53], [-6.85, 0.61, 11.45], [-5.14, 2.84, 11.64], [-6.85, 5.24, 11.85], [-5.14, 0.57, 13.44], [-5.14, 4.57, 13.84], [-6.85, 2.57, 14.0], [-5.14, 3.61, 16.29], [-6.85, 1.61, 16.45], [-6.85, 5.61, 16.85], [-5.14, 0.94, 18.44], [-6.85, 3.34, 18.65], [-5.14, 5.6, 18.83], [-6.85, 1.02, 20.83], [-5.12, 3.25, 20.94], [-6.86, 5.67, 21.1], [-5.13, 1.01, 22.78], [-5.14, 5.12, 22.94], [-6.73, 3.07, 23.42], [-1.72, 3.22, 7.3], [-3.43, 1.23, 7.08], [-3.43, 5.24, 7.47], [-1.72, 0.49, 9.12], [-3.43, 2.92, 9.34], [-1.72, 5.22, 9.53], [-3.43, 0.61, 11.45], [-1.71, 2.84, 11.64], [-3.43, 5.24, 11.85], [-1.71, 0.57, 13.44], [-1.71, 4.57, 13.84], [-3.43, 2.57, 14.0], [-1.71, 3.61, 16.29], [-3.43, 1.61, 16.45], [-3.43, 5.61, 16.85], [-1.71, 0.94, 18.44], [-3.43, 3.34, 18.65], [-1.71, 5.59, 18.83], [-3.44, 1.03, 20.79], [-1.73, 3.24, 20.95], [-3.37, 5.66, 21.12], [-1.8, 0.96, 22.75], [-1.62, 5.01, 23.08], [-3.49, 3.07, 23.6], [-8.57, 3.22, 7.3], [-0.0, 1.23, 7.08], [-0.0, 5.24, 7.47], [-8.57, 0.49, 9.12], [-0.0, 2.92, 9.34], [-8.57, 5.22, 9.53], [-0.0, 0.61, 11.45], [-8.57, 2.84, 11.64], [-0.0, 5.24, 11.85], [-8.57, 0.57, 13.44], [-8.57, 4.57, 13.84], [-0.0, 2.57, 14.0], [-8.57, 3.61, 16.29], [-0.0, 1.61, 16.45], [-0.0, 5.61, 16.85], [-8.57, 0.94, 18.44], [0.0, 3.34, 18.65], [-8.57, 5.59, 18.83], [0.0, 0.98, 20.8], [-8.53, 3.22, 20.93], [0.03, 5.62, 21.16], [-8.58, 0.91, 22.83], [-8.58, 4.93, 23.11], [-0.01, 2.9, 23.19], [-1.93, 2.25, 36.12], [-0.3, 1.16, 35.91], [0.44, 5.68, 35.91], [-1.35, 3.62, 34.5], [-2.51, 0.89, 34.5], [-9.07, 1.09, 34.49], [0.07, 3.42, 32.99], [0.35, 5.55, 32.96], [-0.21, 1.29, 32.96], [-2.58, 0.89, 31.42], [-1.28, 3.61, 31.42], [0.93, 6.92, 31.43], [-1.93, 2.25, 29.91], [-0.14, 1.28, 29.91], [0.28, 5.56, 29.91], [-1.36, 3.65, 28.4], [-2.52, 0.88, 28.37], [-9.07, 1.08, 28.36], [0.09, 3.45, 26.91], [0.37, 5.59, 26.86], [-0.19, 1.32, 26.83], [-2.39, 1.05, 25.31], [-1.34, 3.63, 25.45], [0.96, 6.94, 25.32], [-4.21, 6.92, 36.12], [-2.58, 5.83, 35.91], [-3.56, 3.35, 35.91], [-5.35, 1.28, 34.5], [-4.79, 5.55, 34.5], [-1.07, 5.75, 34.49], [-3.93, 1.09, 32.99], [-3.65, 3.21, 32.96], [-2.5, 5.96, 32.96], [-4.86, 5.56, 31.42], [-5.28, 1.28, 31.42], [-3.07, 4.59, 31.43], [-4.21, 6.92, 29.91], [-2.42, 5.94, 29.91], [-3.72, 3.22, 29.91], [-5.34, 1.27, 28.35], [-4.79, 5.54, 28.39], [-1.09, 5.77, 28.34], [-3.9, 1.04, 26.78], [-3.69, 3.18, 26.85], [-2.52, 5.92, 26.78], [-4.81, 5.59, 25.38], [-5.35, 1.18, 25.32], [-3.14, 4.51, 25.29], [-8.21, 4.59, 36.12], [-6.58, 3.49, 35.91], [-7.56, 1.01, 35.91], [-7.64, 5.95, 34.5], [-8.79, 3.22, 34.5], [-5.07, 3.42, 34.49], [-6.21, 5.75, 32.99], [-7.65, 0.88, 32.96], [-6.49, 3.63, 32.96], [-8.86, 3.22, 31.42], [-7.56, 5.95, 31.42], [-7.07, 2.25, 31.43], [-8.21, 4.6, 29.92], [-6.42, 3.61, 29.92], [-7.71, 0.89, 29.92], [-7.61, 5.96, 28.38], [-8.78, 3.21, 28.41], [-5.08, 3.4, 28.36], [-6.22, 5.75, 26.85], [-7.64, 0.88, 26.84], [-6.47, 3.6, 26.84], [-8.78, 3.35, 25.41], [-7.69, 5.84, 25.35], [-7.13, 2.16, 25.29]], "relaxed_positions_A": [[-5.14, 3.22, 7.3], [-6.86, 1.23, 7.08], [-6.86, 5.24, 7.47], [-5.14, 0.49, 9.12], [-6.86, 2.92, 9.34], [-5.14, 5.22, 9.53], [-6.85, 0.61, 11.45], [-5.14, 2.84, 11.64], [-6.85, 5.24, 11.85], [-5.14, 0.57, 13.44], [-5.14, 4.57, 13.84], [-6.85, 2.57, 14.0], [-5.14, 3.61, 16.29], [-6.85, 1.61, 16.45], [-6.85, 5.61, 16.85], [-5.14, 0.94, 18.44], [-6.85, 3.34, 18.65], [-5.15, 5.58, 18.83], [-6.87, 1.02, 20.83], [-5.14, 3.26, 20.92], [-6.89, 5.68, 21.06], [-5.15, 1.02, 22.79], [-5.12, 5.19, 22.92], [-6.71, 3.15, 23.5], [-1.72, 3.22, 7.3], [-3.43, 1.23, 7.08], [-3.43, 5.24, 7.47], [-1.72, 0.49, 9.12], [-3.43, 2.92, 9.34], [-1.72, 5.22, 9.53], [-3.43, 0.61, 11.45], [-1.71, 2.84, 11.64], [-3.43, 5.24, 11.85], [-1.71, 0.57, 13.44], [-1.71, 4.57, 13.84], [-3.43, 2.57, 14.0], [-1.71, 3.61, 16.29], [-3.43, 1.61, 16.45], [-3.43, 5.61, 16.85], [-1.71, 0.94, 18.44], [-3.43, 3.34, 18.65], [-1.72, 5.57, 18.83], [-3.46, 1.05, 20.79], [-1.74, 3.25, 20.94], [-3.36, 5.68, 21.07], [-1.83, 0.97, 22.77], [-1.63, 5.0, 23.07], [-3.54, 3.13, 23.62], [-8.57, 3.22, 7.3], [-0.0, 1.23, 7.08], [-0.0, 5.24, 7.47], [-8.57, 0.49, 9.12], [-0.0, 2.92, 9.34], [-8.57, 5.22, 9.53], [0.0, 0.61, 11.45], [-8.57, 2.84, 11.64], [0.0, 5.24, 11.85], [-8.57, 0.57, 13.44], [-8.57, 4.57, 13.84], [0.0, 2.57, 14.0], [-8.57, 3.61, 16.29], [0.0, 1.61, 16.45], [0.0, 5.61, 16.85], [-8.57, 0.94, 18.44], [0.0, 3.34, 18.65], [-8.58, 5.58, 18.82], [-0.02, 1.0, 20.8], [-8.55, 3.23, 20.93], [0.02, 5.63, 21.13], [-8.61, 0.93, 22.81], [-8.58, 4.96, 23.14], [0.01, 2.95, 23.21], [-1.93, 2.21, 36.17], [-0.3, 1.11, 35.96], [0.43, 5.63, 35.96], [-1.36, 3.57, 34.55], [-2.51, 0.84, 34.55], [-9.07, 1.04, 34.54], [0.07, 3.38, 33.03], [0.34, 5.5, 33.01], [-0.21, 1.25, 33.01], [-2.58, 0.85, 31.47], [-1.28, 3.57, 31.47], [0.92, 6.87, 31.48], [-1.94, 2.21, 29.98], [-0.15, 1.23, 29.98], [0.28, 5.53, 29.97], [-1.36, 3.62, 28.46], [-2.53, 0.83, 28.43], [-9.05, 1.03, 28.4], [0.08, 3.4, 26.98], [0.37, 5.51, 26.95], [-0.18, 1.29, 26.89], [-2.39, 1.05, 25.38], [-1.35, 3.53, 25.49], [0.94, 6.89, 25.42], [-4.22, 6.87, 36.17], [-2.58, 5.78, 35.96], [-3.56, 3.3, 35.96], [-5.35, 1.24, 34.55], [-4.79, 5.5, 34.55], [-1.08, 5.7, 34.54], [-3.93, 1.04, 33.03], [-3.65, 3.17, 33.01], [-2.5, 5.91, 33.01], [-4.87, 5.51, 31.47], [-5.28, 1.23, 31.47], [-3.07, 4.54, 31.48], [-4.21, 6.87, 29.96], [-2.43, 5.9, 29.99], [-3.72, 3.18, 29.98], [-5.34, 1.24, 28.4], [-4.78, 5.47, 28.43], [-1.11, 5.73, 28.39], [-3.9, 1.01, 26.83], [-3.7, 3.13, 26.88], [-2.53, 5.9, 26.84], [-4.84, 5.51, 25.38], [-5.33, 1.22, 25.35], [-3.13, 4.49, 25.34], [-8.21, 4.54, 36.17], [-6.58, 3.45, 35.96], [-7.56, 0.97, 35.96], [-7.64, 5.9, 34.55], [-8.79, 3.17, 34.55], [-5.07, 3.37, 34.54], [-6.21, 5.71, 33.03], [-7.65, 0.84, 33.01], [-6.5, 3.58, 33.01], [-8.86, 3.18, 31.47], [-7.56, 5.9, 31.47], [-7.07, 2.21, 31.48], [-8.21, 4.54, 29.98], [-6.42, 3.56, 29.98], [-7.71, 0.85, 29.98], [-7.61, 5.91, 28.43], [-8.8, 3.14, 28.47], [-5.09, 3.36, 28.41], [-6.22, 5.7, 26.89], [-7.63, 0.8, 26.87], [-6.46, 3.58, 26.85], [-8.79, 3.32, 25.46], [-7.71, 5.8, 25.43], [-7.14, 2.15, 25.33]], "largest_force_eV_per_A": 0.069}, "run_times": ["structure search with the learned potential PET-MAD and D3 (144 atoms): 225 s on 16 vCPUs (AMD EPYC).", "r²SCAN+rVV10 relaxation of a slab in our DFT code, 5 runs (72 to 144 atoms): 37 to 334 s each on 16 vCPUs (AMD EPYC).", "r²SCAN+rVV10 single point of a slab in our DFT code, 2 runs (144 atoms): 196 to 204 s each on 60 vCPUs (AMD EPYC).", "r²SCAN+rVV10 single point of a slab in our DFT code, 3 runs (72 atoms): 29 to 173 s each on 16 vCPUs (AMD EPYC)."]}